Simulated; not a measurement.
{"formula": "Pt3Cd", "space_group": "Pm-3m", "property": "electric field gradients and quadrupole couplings", "method": {"name": "r²SCAN", "program": "dft", "known_error": "These runs use's own PAW data, which differ from the ground state's."}, "notes": ["The gradients are for atoms at rest. Vzz is the tensor's principal value of largest size.", "Spin–orbit coupling is left out, which can move the gradients at and beside Pt. In our tests it moved some heavy elements' by next to nothing, and Bi's in Bi₂Se₃ by over half.", "We haven't compared a gradient at Pt with measurement, so the known error doesn't cover it."], "values": {"sites": {"Pt": {"Vzz_1e21_V_per_m2": -7.53, "asymmetry": 0.0, "Vzz_axis": "along ⟨100⟩"}, "Cd": {"Vzz_1e21_V_per_m2": 0.0}}}, "structure": {"cell": {"a": 4.004}, "sites": [["Pt", "3c", 0, 0.5, 0.5], ["Cd", "1a", 0, 0, 0]], "relaxed_in": "r²SCAN", "starting_structure": "a calculated one from the Materials Cloud three-dimensional crystals database, as copied in the data set Massive Atomic Diversity"}, "ground_state": {"method": "r²SCAN", "program": "dft", "energy_above_hull_meV_per_atom": 0, "magnetic_order": "none"}, "notes_on_the_results": {"notes": ["Among the atoms of Pt, Vzz lies along 3 different directions.", "By Löwdin's projections in the DFT code, Pt's d orbitals hold 9.11 electrons, and dxy + dx²−y² − (dxz + dyz)/2 − dz² is +0.11, with z along the axis of Vzz. These counts move charge from anions to cations, so they compare only between sites with like neighbours, and to about 0.03 electron. A positive imbalance makes Vzz more positive, but uneven p orbitals, which aren't counted, often outweigh it.", "The gradient at Pt is what is left of large parts that cancel."]}, "run_times": {"this_property": ["r²SCAN single point with electric field gradients (4 atoms, 16,384 k-points): 32 s on 4 vCPUs (Intel Xeon).", "r²SCAN single point with electric field gradients on a coarser k-mesh as a check (4 atoms, 6,912 k-points): 18 s on 4 vCPUs (Intel Xeon).", "r²SCAN single point (4 atoms, 3,456 k-points): 13 s on 4 vCPUs (AMD EPYC).", "Together these used 4.2 vCPU-minutes."]}}